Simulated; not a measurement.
{"material": "amorphous Zn₅₆Si₂₄In₁₂Ga₈ oxide", "nominal_atomic_percent": {"Ga": 3.42, "In": 5.13, "O": 57.26, "Si": 10.26, "Zn": 23.93}, "how_its_cells_were_made": "The learned potential PET-MAD-S 1.6 cooled 6 melts of about 99 atoms (starting temperature 3300 to 4000 K) at 73 to 88 K/ps, with its pressure corrected to DFT's, to 45% of their starting temperature, and then to 300 K in a few ps. VASP, in r²SCAN+rVV10 without spin, then relaxed each glass's atoms and volume at 0 K. Springs kept the hot anions from pairing. So fast a quench leaves more disorder than a real glass has, and the composition may really crystallise or unmix.", "cell": "Number 1 of 6. One cell's values scatter about the glass's.", "atoms_in_the_cell": {"Ga": 3, "In": 5, "O": 56, "Si": 10, "Zn": 24}, "structure": {"method": "A learned potential's quench, last relaxed in r²SCAN+rVV10 by our DFT code.", "cubic_cell_side_angstrom": 10.674, "positions_angstrom": {"Ga": [[0.76, 1.67, 0.37], [7.05, 2.05, 3.08], [0.4, 6.19, 2.51]], "In": [[1.58, 9.67, 6.91], [7.4, 5.08, 2.4], [5.47, 9.43, 6.53], [9.4, 4.39, 4.95], [5.93, 7.29, 4.34]], "O": [[3.67, 2.6, 7.66], [10.67, 10.48, 2.84], [4.92, 4.58, 9.51], [8.21, 4.79, 6.61], [4.69, 0.74, 5.96], [8.51, 4.99, 0.41], [9.03, 8.1, 0.63], [7.36, 10.25, 7.14], [1.97, 5.39, 3.32], [1.72, 8.95, 1.11], [9.15, 7.49, 7.02], [6.15, 4.08, 1.15], [3.6, 6.05, 0.75], [1.58, 1.08, 6.4], [2.45, 4.77, 9.38], [7.95, 0.94, 4.27], [10.46, 2.52, 4.82], [5.22, 2.44, 3.51], [2.32, 0.92, 0.77], [3.54, 5.64, 6.35], [8.57, 2.16, 1.92], [2.37, 2.48, 4.27], [10.45, 10.12, 7.78], [0.52, 2.82, 1.76], [10.05, 0.45, 0.12], [4.24, 7.84, 3.26], [10.57, 7.86, 3.05], [0.73, 2.31, 9.26], [6.16, 7.42, 6.36], [9.69, 5.04, 2.98], [1.35, 3.68, 6.53], [1.24, 9.26, 4.83], [6.2, 0.94, 1.62], [5.75, 1.24, 8.36], [3.53, 10.38, 2.77], [4.01, 9.73, 0.27], [9.21, 9.39, 4.77], [3.38, 3.46, 0.95], [1.16, 7.6, 7.27], [8.08, 9.69, 2.44], [0.08, 5.87, 5.69], [7.38, 6.67, 9.28], [0.53, 6.23, 0.68], [2.79, 10.38, 8.62], [3.09, 7.84, 9.23], [10.4, 5.69, 8.45], [8.29, 1.78, 8.38], [6.44, 9.42, 4.46], [7.62, 7.12, 2.89], [3.49, 8.83, 6.19], [5.23, 9.18, 8.66], [6.39, 8.4, 0.98], [7.5, 10.37, 9.8], [5.45, 5.41, 3.62], [7.58, 3.7, 4.0], [5.91, 3.1, 6.51]], "Si": [[3.62, 4.69, 10.53], [1.29, 2.4, 5.52], [10.63, 9.22, 3.87], [2.77, 10.17, 1.3], [3.78, 9.31, 9.35], [7.86, 10.04, 4.05], [10.53, 6.66, 7.12], [7.2, 0.53, 8.46], [4.97, 1.89, 7.07], [7.83, 8.22, 1.7]], "Zn": [[8.05, 0.69, 0.73], [10.49, 9.39, 1.03], [5.02, 2.56, 1.43], [9.62, 3.79, 1.32], [7.7, 3.2, 7.32], [3.82, 6.05, 2.65], [0.87, 4.15, 8.47], [7.49, 6.46, 7.36], [6.74, 8.43, 9.71], [6.67, 5.09, 10.22], [3.87, 4.53, 7.84], [3.89, 1.21, 4.17], [3.02, 8.82, 4.24], [10.02, 0.9, 8.83], [2.16, 3.52, 2.55], [2.08, 7.14, 0.04], [9.51, 6.38, 10.18], [9.03, 9.35, 6.84], [3.13, 7.2, 7.34], [5.69, 3.92, 4.78], [2.24, 1.54, 8.29], [10.02, 1.59, 3.16], [5.39, 9.85, 1.84], [1.95, 5.27, 5.35]]}}, "density": {"method": "The volume that VASP's r²SCAN+rVV10 gave after the learned potential's quench.", "known_error": "It was 4% from the measured density (root mean square) in 45 oxide glasses and dense films.", "g_per_cm3": 4.82}, "thermal_conductivity": {"method": "Calculated by the harmonic theory of Allen and Feldman, in r²SCAN+rVV10 without spin, by our plane-wave PAW DFT code. That relaxed the cell's atoms again at its volume, to 0.003 eV/Å, and found its force constants by perturbation theory, at 500 eV and Γ. They were interpolated to 4×4×4 wavevectors, with the long-ranged forces of the Born charges. A mode's diffusivity sums its couplings to the others by the heat flux, and we gave that sum's delta function a Gaussian's standard deviation of 1.1 meV, which is four spacings of the lower half of the modes. The modes have Bose–Einstein statistics, and the structure is frozen at every temperature. Anharmonicity, the long free paths of sound waves, any electrons' heat and a film's interfaces are left out.", "known_error": "It usually reads low, and it failed its check on films. For about 55 bulk oxide glasses at room temperature, it gave a median 0.8 of the measured value, and 0.65 to 1.1 for eight in ten. About a quarter of those were measured as diffusivities, which we multiplied by our own heat capacities. For 19 oxide and nitride films the median was 0.8 too, but that range was 0.5 to 1.6, and it predicted the changes between one laboratory's films no better than assuming none. In–Zn and In–Ga–Zn oxides read 0.45 to 0.75, and no oxide of Hf or Zr could be checked. Other temperatures are nearly unchecked, and the cold values can be much lower still, as Si₃N₄'s was at 100 K.", "at_300_k_w_per_m_k": 0.661, "along_x_y_and_z_at_300_k_w_per_m_k": [0.66, 0.687, 0.636], "by_temperature_w_per_m_k": {"100 K": 0.405, "150 K": 0.514, "200 K": 0.583, "250 K": 0.629, "300 K": 0.661, "400 K": 0.701, "500 K": 0.725, "600 K": 0.739}}, "dielectric_response": {"method": "Perturbation theory in r²SCAN+rVV10 by our DFT code, on a shifted 2×2×2 mesh, with the ions' part from the harmonic modes at Γ. One soft mode can dominate that part in a cell.", "known_error": "These weren't themselves checked against measurements. In 356 oxide cells both constants were a median 2% above those of a method in VASP, whose static constant erred by about 25% against measured oxides. That one was 1.6 to 1.8 times too high for five of nine films with much La or Zr, and only 0.4 to 0.6 of the four highest measured constants, those of Nb₂O₅, SrTa₂O₆, LaLuO₃ and a bismuth borate.", "electronic_dielectric_constant": 3.42, "static_dielectric_constant": 10.2, "mean_born_charges_e": {"Ga": 2.8, "In": 3.11, "O": -1.89, "Si": 3.19, "Zn": 2.09}}, "run_times": ["r²SCAN+rVV10 relaxation, perturbation theory with a field and Allen–Feldman sums in our DFT code (98 atoms): 559 s on 16 vCPUs (AMD EPYC)."]}